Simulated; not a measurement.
{"formula": "Mg3WN4", "space_group": "Pmn2_1", "property": "Seebeck coefficient against doping and temperature", "of": {"carriers": "holes"}, "method": {"name": "Boltzmann equation at a constant relaxation time, on HSE06's bands with spin–orbit coupling, as our own script fitted them to its levels and r²SCAN's", "program": "The DFT code and BoltzTraP2 26.3.1"}, "notes": ["BoltzTraP2 interpolated the bands from 203 k-points that symmetry leaves distinct, and misses further points near the edges by about 3 meV.", "Each mass is that of one parabolic band with as many holes and the same conductivity or Seebeck coefficient.", "The values without an axis are for grains of all orientations side by side.", "While one sign of carrier conducts, the coefficient depends on how the relaxation time changes with energy, and not on its length. The second set of values has scattering in proportion to the density of states, which in doped crystals missed measurements by more, nearly always falling short, and sometimes had the wrong sign.", "Doping only moves the Fermi level in the static crystal's bands, which is crude at 10²¹ per cm³. Phonon drag and polarons are left out, and whether the crystal can be so doped or so heated isn't calculated.", "The remaining notes are on the crystal's structure and ground state.", "The gap in r²SCAN is typically 20 to 30% too narrow, by our tests."], "caution": "Some of these results are doubtful; see the notes after them.", "structure": {"cell": {"a": 6.734, "b": 5.821, "c": 5.243}, "sites": [["Mg", "2a", 0, 0.1622, 0], ["Mg", "4b", 0.2477, 0.3312, 0.4994], ["W", "2a", 0, 0.8295, 0.4911], ["N", "2a", 0, 0.1361, 0.5978], ["N", "2a", 0, 0.8271, 0.1378], ["N", "4b", 0.2308, 0.6772, 0.5986]], "relaxed_in": "r²SCAN", "starting_structure": "a calculated one from the Open Quantum Materials Database"}, "values": {"net_doping_per_cm3": [1e+18, 1e+19, 1e+20, 1e+21], "seebeck_coefficient_microvolt_per_K": {"300 K": [682, 484, 291, 132], "600 K": [791, 593, 396, 208], "900 K": [844, 646, 448, 254]}, "seebeck_coefficient_with_scattering_by_density_of_states_microvolt_per_K": {"300 K": [595, 398, 205, 43], "600 K": [708, 510, 313, 132], "900 K": [779, 581, 384, 196]}, "seebeck_coefficient_by_axis_microvolt_per_K": {"a": {"300 K": [663, 466, 272, 106], "600 K": [770, 571, 374, 188], "900 K": [826, 628, 430, 238]}, "b": {"300 K": [685, 487, 294, 134], "600 K": [785, 587, 390, 200], "900 K": [830, 632, 434, 238]}, "c": {"300 K": [693, 496, 303, 146], "600 K": [806, 608, 411, 222], "900 K": [860, 661, 463, 269]}}, "conductivity_over_relaxation_time_1e18_per_ohm_m_s": {"300 K": [0.014, 0.14, 1.3, 11], "600 K": [0.0088, 0.088, 0.87, 7.8], "900 K": [0.0066, 0.066, 0.66, 6.2]}, "conductivity_over_relaxation_time_by_axis_1e18_per_ohm_m_s": {"a": {"300 K": [0.013, 0.13, 1.2, 8.7], "600 K": [0.0068, 0.068, 0.67, 5.6], "900 K": [0.0047, 0.047, 0.46, 4.2]}, "b": {"300 K": [0.011, 0.11, 1.1, 8.6], "600 K": [0.0069, 0.069, 0.68, 6.1], "900 K": [0.005, 0.05, 0.49, 4.6]}, "c": {"300 K": [0.018, 0.18, 1.7, 15], "600 K": [0.013, 0.13, 1.3, 12], "900 K": [0.01, 0.1, 1.0, 9.8]}}, "fermi_level_below_the_valence_band_top_eV": {"300 K": [-0.14, -0.08, -0.02, 0.06], "600 K": [-0.35, -0.23, -0.11, 0.02], "900 K": [-0.59, -0.41, -0.23, -0.05]}, "conductivity_mass_in_electron_masses": {"300 K": [2.0, 2.1, 2.1, 2.6], "600 K": [3.2, 3.2, 3.3, 3.6], "900 K": [4.2, 4.2, 4.3, 4.5]}, "seebeck_mass_in_electron_masses": {"300 K": [4.3, 4.3, 4.4, 5.1], "600 K": [5.0, 5.0, 5.0, 5.2], "900 K": [5.0, 5.1, 5.1, 5.0]}, "highest_power_factor_over_relaxation_time_1e10_W_per_m_K2_s": {"300 K": 19, "600 K": 34, "900 K": 40}, "doping_at_that_power_factor_per_cm3": {"300 K": 9e+20, "600 K": 1e+21, "900 K": 1e+21}, "seebeck_coefficient_at_that_power_factor_microvolt_per_K": {"300 K": 141, "600 K": 208, "900 K": 254}, "gap_of_these_bands_eV": 4.8}, "ground_state": {"method": "r²SCAN", "program": "dft", "energy_above_hull_meV_per_atom": 0, "magnetic_order": "none"}, "notes_on_the_results": {"notes": ["The bands are r²SCAN's, corrected by a fit to HSE06's own levels at 52 k-points. Near the edges the fit misses a point that is left out of it by about 7 meV, on average.", "The bands have a gap of 4.80 eV, against a gap of 4.06 eV in r²SCAN with spin–orbit coupling.", "Within 0.3 eV of their top, the valence bands have maxima at a point near k = (0, 0, 0.38) (2 valleys), at the zone-boundary point k = (0, 0.5, 0) (one valley), at the zone-boundary point k = (0.5, 0, 0.5) (one valley, shared by 2 bands, 0.06 eV lower), at a point near k = (0.5, 0.42, 0.32) (2 valleys, with one spin, 0.18 eV lower) and further off at other points. Here k is in the reciprocal axes of the conventional cell. Near the conduction band's bottom the fit misses one of HSE06's own levels by 29 meV. Valleys with a barrier of under 15 meV between them count as one. Where the coupling parts the spins, a valley that is named for a point may lie beside it.", "The highest power factor is sought among the dopings of 10¹⁷ to 10²¹ per cm³ that give the coefficient the carriers' own sign, and leave the Fermi level within 0.5 eV of the gap. At 600 and 900 K it is still rising at one of those limits."], "on_the_method": {"known_error": "In our only tests with gaps over 1 eV in r²SCAN, on three oxides and TiCoSb, whose gaps reach 2.2 eV, it fell short of all 14 measured coefficients, typically by a third."}}, "run_times": {"this_property": ["r²SCAN+SOC single point with band energies, 7 runs (16 atoms, 48 k-points): from 16 s (bands at 10 k-points) to 44 s (bands at 79 k-points) on 16 vCPUs (AMD EPYC), summing to 3.2 min.", "Gaussian-process model of a hybrid's correction to the bands, 4 runs: 2 to 4 s each on 4 vCPUs, summing to 11 s.", "HSE06+SOC single point with band energies, 3 runs (16 atoms, 24 k-points, light settings): from 4.5 min (bands at 12 k-points) to 6.0 min (bands at 18 k-points) on 16 vCPUs (AMD EPYC), summing to 16 min.", "BoltzTraP2, band interpolation and Boltzmann transport (16 atoms, 32 bands, 203 irreducible k-points): 12 s on 4 vCPUs (AMD EPYC).", "BoltzTraP2, band interpolation and search for valleys (16 atoms, 32 bands, 203 irreducible k-points): 4 s on 4 vCPUs (AMD EPYC).", "Together these used 5.0 vCPU-hours."]}}